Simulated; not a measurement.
{"subject": "Segregation of Si in place of Al to the coincidence interface of Al3Sc(111) with N-terminated TiN(111)", "series": ["Guests in place of Al at the coincidence interface of Al3Sc(111) with N-terminated TiN(111), in which the guest changes", "Si in place of Al at the interfaces of Al3Sc (L12), in which the other material or the faces that meet changes"], "method": "Plane-wave PAW r²SCAN, at a cutoff of 510 eV, with no spin–orbit coupling, zero-point energy or entropy. The periodic cell has 156 sites and one guest for every 0.87 nm² of the interface, 10.0 Å from its images. Its size is fixed, and its second interface, whose atoms are held, is 13.0 Å away across the Al3Sc. The learned potential PET-MAD proposed forms at the interface from 24 starts. r²SCAN relaxed 2 of those forms, mostly the likeliest to be lowest. The perfect crystal, in a cell of 108 sites, was searched likewise. Throughout, the perfect crystal included, the guest replaces one Al atom. It may prefer another sort of site, which isn't compared here. A guest beside a vacancy wasn't tried, and a large one may lie lower there. Nor was it tried on the sites of the TiN or inside that, where it may lie lower. Relaxations ran to 0.015 eV/Å, looser than the program's default, on 4 k-points with a Gaussian smearing of 0.25 eV. Each energy is a single point on 27 k-points, at a smearing of 0.15 eV, with a search for lower electronic states, extrapolated to no smearing. In those the program solves a few k-points and interpolates to the rest, which isn't its default, and the search's trials take a coarser mesh. The other cells' meshes are about as dense. The other methods are such single points on r²SCAN's lowest structures, scaled to their own volume of Al3Sc: PBEsol (480 eV, lengths × 0.9961) and RPBE (480 eV, lengths × 1.0128). Neighbours are an element's atoms up to 1.25 times as far as its nearest. A Bader charge is left out where the program warned that the basins are ill-defined. A segregation energy is a form's energy less that of the guest's lowest form in the perfect crystal, so a negative one means that the interface binds it. Whether the guest would dissolve or precipitate isn't tested.", "known_errors": "In our tests on 6 cases at interfaces, twice the area moved the lowest segregation energy by 0.04 eV on average (8% of the mean size, and at most 0.11 eV), and the change in the work of separation by 0.07 eV on average (8% of the mean size, and at most 0.18 eV). Harder searches on other potentials found a form over 0.05 eV lower, in the bulk or at the interface, in none of 20 random cases, and on the faces in 4 of 20. None of those tests had a compound wire or SiO2. ", "lab_check": "Too few measurements could be compared to pass or fail our segregation energies at interfaces. Against the only one, a loosely measured enthalpy at Al's interface with Al₂O₃, r²SCAN bound the guest too weakly, by 57% of the measured size.", "clean_interface": {"method": "r²SCAN", "surface_cells_of_wire_and_partner": [1, 4], "angle_between_their_shortest_lattice_vectors_deg": 0.0, "wire_strain_percent": 0, "partner_principal_strains_percent": [-3.4, -3.4], "wire_thickness_A": 13.0, "partner_thickness_A": 8.8, "wire_atoms_in_a_full_layer": 12, "wire_atoms_added_at_the_interface": 0, "wires_outer_layers": [{"atoms": 12, "spacing_from_the_partners_first_layer_A": 1.15}], "pairs_across_the_interface": {"Al-N": {"shortest_A": 1.98, "within_2.3_A": {"pairs_per_nm2": 31.1, "mean_A": 1.98}}, "Al-Ti": {"shortest_A": 2.95, "within_3.37_A": {"pairs_per_nm2": 31.1, "mean_A": 2.96}}, "Sc-N": {"shortest_A": 2.16, "within_2.89_A": {"pairs_per_nm2": 10.4, "mean_A": 2.16}}, "Sc-Ti": {"shortest_A": 3.1, "within_3.96_A": {"pairs_per_nm2": 10.4, "mean_A": 3.1}}}, "work_of_separation_J_m2": 4.72, "work_of_parting_one_layer_within_the_wire_J_m2": 2.67, "found_by": "learned potentials' searches over translations and the number of the wire's formula units, with the lowest forms relaxed in r²SCAN. The orientation and termination were chosen, and the interface was kept sharp."}, "in_the_perfect_crystal": [{"form": "in place of Al", "r²SCAN": {"site_without_the_guest": {"neighbours": "4 Sc at a mean 2.89 Å and 8 Al at a mean 2.89 Å", "Voronoi_volume_A3": 17.1}, "guest_to_neighbours_A": {"Sc": [2.83, 2.83, 2.83, 2.83], "Al": [2.9, 2.9, 2.9, 2.9, 2.91, 2.91, 2.91, 2.91]}, "guest_Voronoi_volume_A3": 16.8, "largest_move_of_the_host_A": 0.06, "guest_Bader_charge_e": -1.6}}], "at_the_interface": [{"form": "in place of Al, 3.0 Å from the plane (the roomiest site)", "such_places_per_nm2": 10.37, "r²SCAN": {"site_without_the_guest": {"neighbours": "4 Sc at a mean 2.87 Å, 8 Al at a mean 2.92 Å and 3 N at a mean 3.93 Å", "Voronoi_volume_A3": 17.3}, "guest_to_neighbours_A": {"Sc": [2.75, 2.82, 2.82, 2.83], "Al": [2.91, 2.91, 2.91, 2.91, 2.92, 2.93, 3.0, 3.0]}, "guest_Voronoi_volume_A3": 17.0, "largest_move_of_the_host_A": 0.09, "segregation_energy_eV": -0.18}}, {"form": "in place of Al, 0.5 Å from the plane (the tightest site)", "such_places_per_nm2": 10.37, "r²SCAN": {"site_without_the_guest": {"neighbours": "3 N at a mean 1.98 Å", "Voronoi_volume_A3": 12.6}, "guest_to_neighbours_A": {"N": [1.87, 1.87, 1.9]}, "guest_Voronoi_volume_A3": 11.9, "largest_move_of_the_host_A": 0.14, "segregation_energy_eV": 0.92}}], "lowest_form": {"segregation_energy_eV": {"r²SCAN": -0.18, "PBEsol": -0.15, "RPBE": -0.16}, "agreement": "The methods agree on the sign. In r²SCAN, PBEsol and RPBE the interface binds the guest. They span 0.03 eV, or 17% of the largest."}, "cohesion": {"method": "The cell is parted between its two materials by 13 Å of vacuum, with a dipole correction, and relaxed. The change in the work of separation is the guest's energy on the faces less that in its lowest form at the interface (Rice and Wang's measure), so a positive one strengthens it and a negative one embrittles it. This is ideal brittle parting, with no plasticity, and it matters only as far as the guest gathers there. r²SCAN relaxed 2 of the potential's forms on the faces. The two materials stay joined at the cell's second interface.", "lab_check": "This sort missed its lab check, of the sign of a guest's effect on adhesion. With the guest in the lowest form that counted on either face, r²SCAN (in some cases r²SCAN+rVV10) had the right sign in 12 of 13 cases where it lowers a measured adhesion, and in 6 of 11 where it raises one (3 of 11 before we found values on oxides' faces unsound, and stopped counting them). With the guest kept on the wire's face those were 9 of 13 and 9 of 11. Most of the measurements are loose, and a bare face can be far more reactive than a real one.", "doubts": ["Some of these results are doubtful; see the notes after them."], "with_the_guest_on_the_face_of_the_wire": {"form": "in place of Al, 0.1 Å beneath the outermost plane of the face of Al3Sc", "r²SCAN": {"site_without_the_guest": {"neighbours": "6 Al at a mean 2.91 Å and 3 Sc at a mean 2.95 Å"}, "guest_to_neighbours_A": {"Sc": [2.81, 2.82, 2.91], "Al": [2.81, 2.81, 2.84, 2.85, 2.98, 2.99]}, "largest_move_of_the_host_A": 0.09, "guest_Bader_charge_e": -1.46, "change_in_work_function_eV": -0.03, "segregation_energy_eV": -0.57}, "change_in_work_of_separation_eV_per_guest": {"r²SCAN": -0.4, "PBEsol": -0.34, "RPBE": -0.36}, "at_this_coverage": {"r²SCAN": {"J_m2": -0.07, "percent_of_the_clean_work": -1.6}}, "agreement": "The methods agree on the sign. In r²SCAN, PBEsol and RPBE it lowers the work of this parting, which may not be the easiest. They span 0.06 eV, or 15% of the largest."}, "with_the_guest_on_the_face_of_the_other_material": "No form there counted, so there's no value, though that parting may be the easier one.", "notes_on_the_results": {"doubts": ["The clean Al3Sc parts more easily within itself, so this isn't where the joint would break, and its own atoms may also gain by staying on the other face."]}}, "structure": {"about": "The lowest form at the interface, relaxed in r²SCAN, in Å, from the guest outwards. The interface is normal to z.", "cell": [[8.669, 5.005, 0.0], [-8.669, 5.005, 0.0], [2.89, -1.668, 21.847]], "atoms": "Si 0.00 0.00 0.00; Sc -1.41 0.81 2.22; Sc 1.42 2.44 -0.01; Sc -1.40 -2.45 -0.01; Sc 1.42 -0.82 -2.30; Al -1.45 2.52 -0.02; Al -2.91 -0.01 -0.02; Al 2.91 -0.02 0.00; Al 1.47 -2.51 0.00; Al 0.00 1.68 -2.40; Al -1.45 -0.84 -2.40; Al -0.02 -1.72 2.45; Al 1.48 0.88 2.45; N 1.46 -0.84 3.42; N -1.41 -0.88 3.57; N 0.06 1.67 3.57; Al 0.01 -3.34 -2.38; Al 2.90 1.66 -2.38; Al -2.89 1.67 -2.38; Al -2.82 -1.70 2.45; Al 0.06 3.30 2.45; Al 2.96 -1.71 2.44; Ti 0.02 -0.01 4.87; N -2.89 1.67 3.57; N -0.01 -3.34 3.58; N 2.89 1.68 3.58; Sc 1.47 -4.18 2.26; Sc 4.36 0.82 2.26; Al 0.01 4.99 -0.01; Al -4.32 -2.50 -0.01; Sc -4.33 2.50 0.00; Sc -4.32 -0.84 -2.36; Sc -1.43 4.16 -2.36; Al -2.87 -3.34 -2.38; Al 1.46 4.16 -2.38; Al -1.42 -4.14 2.44; Al 2.88 3.30 2.44; Al 1.46 0.83 -4.73; Al 0.01 -1.68 -4.73; Al 4.34 -0.84 -2.38; Al -4.31 0.87 2.45; Sc -1.43 0.83 -4.76; N -4.31 -0.84 3.44; N -2.83 -3.33 3.58; Ti -2.85 -0.01 4.87; N 1.47 4.12 3.58; Ti -1.42 2.48 4.87; Ti 2.92 -0.01 4.88; Ti 1.47 -2.53 4.88; Ti 1.47 2.49 4.91; Ti -1.42 -2.52 4.91; N 2.95 -3.33 3.58; N 4.36 -0.88 3.58; Al -5.77 -0.03 -0.01; Al 2.90 -1.67 -4.72; Al 0.02 3.33 -4.74; Al -2.87 -1.68 -4.74; Al 5.81 0.01 -0.01; N -1.42 0.82 6.10; N 1.47 0.81 6.11; N 0.03 -1.68 6.11; Al -5.77 1.67 -2.38; Al -4.32 0.83 -4.74; Al -2.89 3.33 -4.74; Al 2.90 3.32 -4.74; Al -1.43 -4.17 -4.74; Al 5.76 -1.71 2.44; Sc 4.35 0.83 -4.76; N 0.02 3.32 6.11; N -2.87 -1.68 6.11; N 2.91 -1.68 6.11; Ti 4.36 2.48 4.88; Ti 0.03 -5.02 4.88; Ti 4.36 -2.52 4.91; Al 0.01 -0.01 -7.11; N -4.31 0.81 6.11; Ti 0.02 1.65 7.36; Ti -1.42 -0.85 7.36; N 4.36 0.82 6.10; N 1.47 -4.19 6.10; Ti -5.76 -0.01 4.88; Ti 1.47 -0.85 7.36; Ti 5.80 -0.01 4.88; Al -1.43 2.48 -7.11; Al -2.86 0.00 -7.11; Al 2.91 -0.01 -7.11; Al 1.46 -2.52 -7.11; Sc 1.46 2.49 -7.13; Sc -1.43 -2.51 -7.12; Ti -2.87 1.65 7.36; N 7.25 -0.85 3.44; Ti 2.91 1.65 7.36; Ti 0.02 -3.35 7.36; N -5.75 -1.68 6.11; Ti -4.31 -0.85 7.36; Ti 1.47 4.16 7.36; Ti 4.36 -0.85 7.36; Ti 2.91 -3.35 7.36; N 5.81 -1.68 6.11; N 0.03 -0.02 8.60; Sc -7.21 0.83 -4.75; Al 4.35 2.48 -7.11; Sc -4.32 2.49 -7.12; N -1.42 2.49 8.60; N -2.87 -0.02 8.60; N 2.91 -0.02 8.60; N 1.47 -2.51 8.60; N 1.47 2.49 8.62; N -1.42 -2.52 8.62; Al -5.77 0.00 -7.11; Al 5.78 0.00 -7.11; Ti 5.80 1.65 7.36; N 7.25 0.81 6.11; Sc 1.47 -0.85 -9.39; Al 0.07 1.68 -9.57; Al -1.42 -0.90 -9.57; Ti -1.42 0.82 9.81; N -4.31 -2.51 8.60; N 4.36 -2.52 8.62; Ti 1.47 0.83 9.84; Ti 0.02 -1.69 9.84; Al 2.87 1.68 -9.57; Al -0.02 -3.33 -9.57; Al -2.91 1.68 -9.57; N -5.75 -0.02 8.60; Sc -1.42 4.16 -9.39; Sc -4.31 -0.85 -9.39; Ti 7.25 -0.85 7.36; N 5.81 -0.02 8.60; Ti 0.03 3.32 9.84; Ti -2.86 -1.69 9.84; Ti 2.92 -1.69 9.84; Al 1.47 4.10 -9.57; Al -2.82 -3.33 -9.57; Al 4.36 -0.90 -9.57; N -1.42 0.82 -10.57; Ti 4.36 0.82 9.81; Ti 1.47 -4.19 9.81; Ti -4.31 0.83 9.84; Ti 2.90 3.32 9.84; Ti -1.42 -4.18 9.84; N 1.47 0.85 -10.71; N -0.01 -1.70 -10.71; Al -8.64 0.00 -7.11; N 0.05 3.30 -10.71; N -2.84 -1.70 -10.71; Al -5.71 1.68 -9.57; N 4.36 0.82 -10.57; Ti 5.79 -1.69 9.84; N 2.88 3.30 -10.71; N -1.42 -4.15 -10.71; N -2.90 3.30 -10.71; N -4.31 0.85 -10.71; N 8.69 -0.02 8.60; N -5.73 3.30 -10.71; N -7.20 0.82 -10.57"}, "run_times": ["relaxations with the learned potential PET-MAD, which propose the guest's sites, 3 runs (108 to 156 atoms): 76 to 231 s each on 16 vCPUs (AMD EPYC, Intel Xeon).", "r²SCAN relaxation, 10 runs (108 to 156 atoms): 76 to 540 s each on 8 vCPUs (AMD EPYC, Intel Xeon).", "r²SCAN single point, with a search for lower electronic states, in the DFT code, 2 runs (108 atoms): 228 to 355 s each on 8 vCPUs (AMD EPYC).", "PBEsol stresses of the perfect crystal, for its lattice, in the DFT code (4 atoms): 5 s on 16 vCPUs (AMD EPYC).", "PBEsol single point, with a search for lower electronic states, in the DFT code, 2 runs (108 atoms): 107 to 137 s each on 8 vCPUs (AMD EPYC).", "RPBE stresses of the perfect crystal, for its lattice, in the DFT code (4 atoms): 5 s on 16 vCPUs (AMD EPYC).", "RPBE single point, with a search for lower electronic states, in the DFT code, 2 runs (108 atoms): 145 to 166 s each on 8 vCPUs (AMD EPYC, Intel Xeon).", "r²SCAN single point, with a search for lower electronic states, in the DFT code, 6 runs (156 atoms): 594 to 1,067 s each on 16 vCPUs (AMD EPYC, Intel Xeon).", "PBEsol single point, with a search for lower electronic states, in the DFT code (156 atoms): 395 s on 16 vCPUs (Intel Xeon).", "PBEsol single point, with a search for lower electronic states, in the DFT code, 2 runs (156 atoms): 19 to 27 s each on one H200.", "RPBE single point, with a search for lower electronic states, in the DFT code (156 atoms): 462 s on 16 vCPUs (Intel Xeon).", "RPBE single point, with a search for lower electronic states, in the DFT code, 2 runs (156 atoms): 25 to 43 s each on one H200.", "PBEsol single point, with a search for lower electronic states, in the DFT code, 2 runs (156 atoms): 27 to 29 s each on one H100.", "RPBE single point, with a search for lower electronic states, in the DFT code, 2 runs (156 atoms): 27 s each on one H100."]}